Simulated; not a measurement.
{"formula": "GdAuAs2", "space_group": "Pnma", "property": "magnetic moments under pressure", "method": {"name": "r²SCAN, from cells of slightly less and more volume with the shape and atoms relaxed, at 0 K", "program": "dft", "known_error": "In our tests of r²SCAN on three strongly magnetic metals, the net moment's fall with pressure was within 12% of the measured one in two of them, but three times too small in YFe₂, and in 29 crystals whose d ln m/d ln V was 1 or more, another meta-GGA found no magnetic order in half, and typically differed by a factor of two in the rest."}, "notes": ["The values leave out spin–orbit coupling.", "The remaining notes are on the crystal's structure and ground state.", "r²SCAN can choose the wrong magnetic order in a metal."], "structure": {"cell": {"a": 20.708, "b": 3.992, "c": 4.069}, "sites": [["Gd", "4c", 0.116, 0.25, 0.2266], ["Au", "4c", 0.2435, 0.25, 0.6637], ["As", "4c", 0.0023, 0.25, 0.6995], ["As", "4c", 0.3443, 0.25, 0.2348]], "relaxed_in": "r²SCAN", "starting_structure": "a calculated one from the Materials Project"}, "values": {"log_moment_slope_with_log_volume": 0.03, "hydrostatic_bulk_modulus_GPa": 75.0}, "ground_state": {"method": "r²SCAN", "program": "dft", "energy_above_hull_meV_per_atom": 68, "magnetic_order": "antiferromagnetic"}, "notes_on_the_results": {"notes": ["With 2% less and more volume (steps of 0.02 in ln V), and the shape and atoms relaxed, in the same magnetic order, the pressure changes by +1.54 and −1.47 GPa, which is a bulk modulus of 75.0 GPa. Each 1% of volume changes a by 0.50%, b by 0.15% and c by 0.35%.", "The integral of the spin density's size, which is 1.81 μB per atom, changes by −0.06% when squeezed and by +0.06% when stretched, so d ln m/d ln V is 0.03.", "The remaining notes are on the crystal's structure and ground state.", "The crystal's relaxation began in space group Cmce with 16 atoms in the primitive cell, and didn't keep that symmetry."]}, "run_times": {"this_property": ["r²SCAN relaxation in a fixed cell, 9 runs (32 atoms, 132 k-points, spin-polarised): from 5.3 min to 18 min (both of those: 5 steps) on 16 vCPUs, summing to 2.0 h."]}}